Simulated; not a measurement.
{"formula": "SmOsSi3", "space_group": "I4mm", "property": "orbital make-up of the electronic states", "method": {"name": "r²SCAN, with Löwdin's projections of the states", "program": "our DFT code", "known_error": "In our tests on 61 crystals, our DFT code and VASP agreed within 0.05 eV on a centre and 1 point on a share nine times in ten, but another choice of orbitals often changes a share by 10 to 60% of itself, and typically moves a centre by 0.1 eV, or by 0.3 for an early metal's d and 0.7 for a metal's p."}, "notes": ["Our DFT code projects the states on free atoms' orbitals, made orthogonal by Löwdin's method, and our own script averages over energy, so counts and shares are approximate.", "A shell's centre is the mean energy of the middle 80% of its filled states, over all its element's atoms, and its marks are the means around their 10% and 90% points. Its count includes its share of the bonds, so a formally empty shell has one too.", "Energies are from the Fermi level, and states are counted down to −12 eV, or −17 for Sm 5d and Si 3p. A shell may have gaps between its marks, so its centre is a mean and needn't be a level. Weight in a distant band can pull a mark far out, and the centre too.", "Densities of states are of both spins, and are converged to about 5%, except beside narrow peaks and in dips. Those at the Fermi level are averaged over about 0.1 eV, so beside a steep edge they take in its tail.", "The rest of the states lies in shells that aren't named, such as most elements' outer s, or in no orbital, as between the atoms. Most metals' empty p shells aren't projected on, so their neighbours' counts and shares take in part of that weight.", "The d shell of Sm is wide enough to take in part of the neighbours' states, so its weight in the filled states and at the Fermi level can be too high.", "These states are calculated without spin–orbit coupling, which would split Os 5d.", "The remaining notes are on the crystal's structure and ground state.", "Sm is calculated as trivalent, with its 4f electrons held in the core, so their moment and levels are left out. Its PAW file is pslibrary's, regenerated with an added f projector that was set by agreement with VASP.", "The ground state's values with spin–orbit coupling are our DFT code's without it, plus the changes that VASP finds in r²SCAN, since our DFT code can't add it with our PAW files that hold 4f electrons in the core."], "structure": {"cell": {"a": 4.209, "c": 9.918}, "sites": [["Sm", "2a", 0, 0, 0], ["Os", "2a", 0, 0, 0.3433], ["Si", "2a", 0, 0, 0.5779], ["Si", "4b", 0, 0.5, 0.2362]], "relaxed_in": "r²SCAN", "starting_structure": "a calculated one from the Materials Project"}, "values": {"filled_shells": {"Sm 5d": {"electrons_per_atom": 2.3, "centre_eV": -3.03, "lower_mark_eV": -8.3, "upper_mark_eV": -0.6}, "Os 5d": {"electrons_per_atom": 7.3, "centre_eV": -3.05, "lower_mark_eV": -5.7, "upper_mark_eV": -1.1}, "Si 3p": {"electrons_per_atom": 2.7, "centre_eV": -3.92, "lower_mark_eV": -8.4, "upper_mark_eV": -1.1}}, "states_at_the_fermi_level_per_eV_per_atom": 0.35, "mean_states_per_eV_per_atom_in_ranges_from_the_fermi_level": {"−1.5 to 0 eV": 0.46, "−0.3 to 0 eV": 0.34, "0 to 0.3 eV": 0.3, "0 to 1.5 eV": 0.3}, "shares_at_the_fermi_level_percent": {"Si 3p": 35, "Os 5d": 28, "Sm 5d": 16, "the rest": 21}, "states_at_the_fermi_level_per_eV_per_atom_of_its_element": {"Sm 5d": 0.28, "Os 5d": 0.49, "Si 3p": 0.2}}, "ground_state": {"method": "r²SCAN", "program": "our DFT code", "energy_above_hull_meV_per_atom": 21, "magnetic_order_without_4f_moments": "none"}, "notes_on_the_results": {"notes": ["Within 1.5 eV of the Fermi level the density of states, per eV and atom and averaged over about 0.1 eV, is highest (0.77) at −1.00 eV. It stays above half of that from −2.98 to −0.73 eV, which reaches beyond those 1.5 eV. Within 1.5 eV of the Fermi level it is lowest (0.23) at +0.60 eV."]}, "run_times": {"this_property": ["Our DFT code, r²SCAN single point with density of states (5 atoms, 9×9×9 k-mesh, 17×17×17 k-mesh for the density of states): 38 s on 4 vCPUs (AMD EPYC)."]}}